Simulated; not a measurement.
{"molecule": "VO(OEt)3", "what": "The cross section and rate for the ionisation of triethoxooxovanadium by electrons, with its polarisability, in the gas", "formula": "C6H15O4V", "ligands": {"OEt": "ethoxo"}, "about": "Each species is calculated as one molecule in vacuum, in its lowest form found. Molecules are chosen to fill series, and some have never been made.", "series": ["The ions of V(O)X3, in the gas"], "method": {"structure": "The lowest form found of the neutral, a singlet, from starts that the learned potential OrbMol-v2 proposed. It was relaxed in ωB97X-D3(BJ), in PySCF.", "cross_section": "The binary-encounter-Bethe (BEB) model of Kim and Rudd (Phys. Rev. A 50, 3954), a formula with no fitted constant, on the binding and kinetic energies of Hartree–Fock orbitals from PySCF 2.15.1. Those are in def2-TZVP. The level with the largest share (94%) of the orbital that ωB97X-D3(BJ)'s ion lacks is moved to ωB97M-V's vertical ionisation energy, as is any that lies above that, and the others keep Hartree–Fock's energies, which are often too deep. The rates depend strongly on those levels, so they're rougher than the peak. It's the total over all the ions that a collision gives, but leaves out excitation followed by autoionisation. Orbitals of like energies are listed together. Atoms beyond Ne have that basis uncontracted, and SBKJC core potentials, after Huo and Kim (Chem. Phys. Lett. 319, 576). Ionisation from those cores is left out.", "on_G₀W₀'s_levels": "The same sum, on ωB97X-D3(BJ)'s orbitals in that basis, with their binding energies from PySCF's G₀W₀ (density-fitted, by analytic continuation), and with no level moved. Each estimates a band of the photoelectron spectrum, without spin–orbit coupling, though beyond about 20 eV a real band often breaks up into satellites. Levels that DFT puts deeper than 40 eV only keep DFT's energies, and are marked so. A level's make-up is Löwdin's, in the free atoms' orbitals.", "dipole_and_polarisability": "ωB97M-V without its VV10 term, in PySCF, with all electrons in x2c-TZVPPall and diffuse functions. The polarisability is the electronic part alone, from the dipole in small static fields."}, "checks_against_measurements": ["On 1 measured peak cross section of a transition metal's compound, BEB on Hartree–Fock's levels is off by 0.30 Å² (2.0%), but that is too few to judge. BEB on G₀W₀'s levels is off by 9.7%.", "The rates, and the cross sections away from the peak, aren't checked.", "On 23 measured first photoelectron bands of transition metals' compounds (mostly closed shells), G₀W₀ is off by a mean of 0.25 eV (2.6%) and at most 0.7 eV, which passes the limit of 5% that was set beforehand. Their deeper levels aren't checked.", "On 16 measured polarisabilities (of hydrides, halides, three metallocenes and OsO4), ωB97M-V is off by a mean of 0.31 Å³ (3.6%), which passes the limit of 6% that was set beforehand, as do its trends. It had no case like this one, so this counts as unchecked."], "doubts": ["Some of these results are doubtful; see the notes after them."], "vertical_ionisation_energy_eV": {"ωB97M-V": 9.83, "PBE0-D3(BJ)": 9.37, "r²SCAN-D4": 9.02, "B2GP-PLYP-D3(BJ)": 9.95}, "Hartree–Fock_orbitals_[binding_eV,kinetic_eV,electrons]": [[11.7, 57.5, 2, "moved to the ionisation energy"], [12.2, 51.9, 4], [12.5, 45.9, 2], [13.0, 46.2, 4], [13.9, 55.4, 4], [14.5, 35.4, 6], [14.5, 39.6, 2], [14.8, 40.1, 4], [15.7, 68.3, 2], [16.2, 45.2, 4], [16.4, 47.6, 2], [17.6, 41.3, 6], [18.0, 39.1, 6], [22.9, 40.6, 6], [27.5, 40.4, 6], [33.9, 86.0, 2], [36.3, 71.8, 6], [60.8, 75.3, 6], [93.6, 41.8, 2], [306.2, 436.0, 12], [559.7, 794.5, 8]], "BEB_cross_section_Å²": {"10 eV": 0.0152, "12 eV": 0.207, "15 eV": 1.41, "20 eV": 5.91, "30 eV": 13.7, "50 eV": 21.0, "70 eV": 23.3, "100 eV": 23.5, "200 eV": 19.7, "500 eV": 12.0, "1000 eV": 7.42}, "its_peak": {"eV": 87, "Å²": 23.7}, "BEB_rate_coefficient_for_Maxwellian_electrons_m³_per_s": {"kT = 2 eV": {"value": 2.4e-16, "with_the_methods'_highest_and_lowest_ionisation_energies": [2.3e-16, 3e-16]}, "kT = 3 eV": {"value": 2.5e-15, "with_the_methods'_highest_and_lowest_ionisation_energies": [2.5e-15, 2.8e-15]}, "kT = 5 eV": {"value": 2.1e-14, "with_the_methods'_highest_and_lowest_ionisation_energies": [2.1e-14, 2.2e-14]}, "kT = 10 eV": {"value": 1.3e-13, "with_the_methods'_highest_and_lowest_ionisation_energies": [1.3e-13, 1.4e-13]}}, "on_G₀W₀'s_levels": {"G₀W₀_levels_[binding_eV,kinetic_eV,electrons,make-up]": [[10.0, 62.0, 2, "76% O 2p"], [10.5, 57.8, 4, "66% O 2p"], [11.1, 52.1, 2, "58% O 2p, 22% H 1s"], [11.6, 53.5, 4, "41% O 2p, 28% C 2p"], [12.3, 58.7, 4, "61% O 2p"], [13.1, 48.7, 2, "36% O 2p, 31% C 2p"], [13.5, 67.2, 2, "46% O 2p, 20% V 3d"], [13.6, 37.3, 10, "45% C 2p, 31% H 1s"], [14.5, 43.6, 4, "52% C 2p, 31% O 2p"], [14.6, 47.0, 2, "45% C 2p, 35% O 2p"], [15.9, 42.1, 6, "40% C 2p, 33% O 2p"], [16.3, 36.9, 6, "48% C 2p, 23% O 2p"], [20.3, 42.3, 6, "31% C 2s, 30% H 1s"], [24.0, 42.2, 6, "51% C 2s, 26% H 1s"], [27.8, 87.8, 2, "84% O 2s"], [30.2, 71.5, 6, "65% O 2s"], [51.1, 73.8, 6, "96% V 3p", "DFT's"], [78.6, 40.9, 2, "96% V 3s", "DFT's"], [280.2, 435.5, 12, "99% C 1s", "DFT's"], [523.1, 793.8, 8, "100% O 1s", "DFT's"]], "BEB_cross_section_Å²": {"12 eV": 0.527, "15 eV": 2.85, "20 eV": 8.66, "30 eV": 17.5, "50 eV": 25.4, "70 eV": 27.7, "100 eV": 27.6, "200 eV": 22.8, "500 eV": 13.8, "1000 eV": 8.46}, "its_peak": {"eV": 82, "Å²": 27.9}, "BEB_rate_coefficient_for_Maxwellian_electrons_m³_per_s": {"kT = 2 eV": 4.3e-16, "kT = 3 eV": 4.1e-15, "kT = 5 eV": 3e-14, "kT = 10 eV": 1.7e-13}, "agreement": "Its first level, at 10.01 eV, is 2% above ωB97M-V's vertical ionisation energy. Its peak is 18% above that on Hartree–Fock's levels, and its rate at kT = 3 eV is 64% above theirs."}, "in_ωB97M-V": {"dipole_moment_D": 1.03, "mean_polarisability_Å³": 19.3}, "atoms_in_ωB97X-D3(BJ)_Å": "V 0.000 0.000 0.000; O 1.276 -0.317 -0.842; C 0.354 -3.501 0.304; C -0.727 -2.754 -0.460; O -0.963 -1.468 0.095; H 0.084 -3.589 1.368; H 0.485 -4.514 -0.109; H 1.316 -2.971 0.225; H -1.684 -3.303 -0.420; H -0.446 -2.648 -1.522; C -1.336 0.734 -3.138; C -0.787 1.743 -2.143; O -0.906 1.268 -0.810; H -0.752 -0.200 -3.104; H -1.281 1.135 -4.163; H -2.387 0.498 -2.910; H -1.347 2.692 -2.200; H 0.274 1.962 -2.357; C 1.979 -0.768 3.000; C 1.758 0.526 2.235; O 0.489 0.529 1.598; H 2.948 -0.742 3.525; H 1.980 -1.629 2.315; H 1.182 -0.918 3.745; H 2.548 0.671 1.477; H 1.782 1.392 2.918", "notes_on_the_results": {"doubts": ["In the reference determinant of B2GP-PLYP-D3(BJ), VO(OEt)3⁺ at the neutral's structure is a mixture of spins (⟨S²⟩ is 1.00, against 0.75 for a pure doublet), which makes B2GP-PLYP-D3(BJ) less sure."]}, "run_times": ["ωB97X-D3(BJ) relaxations of a neutral species, with its vibrations, and its single points in four functionals and with spin–orbit coupling, and its ions at that structure, its Hartree–Fock orbitals and its dipole in small fields, in PySCF (26 atoms): 2,151 s on 16 vCPUs (AMD EPYC).", "ωB97X-D3(BJ) single points of a neutral and its cation, with the neutral's Hartree–Fock orbitals and G0W0 levels, in PySCF (26 atoms): 249 s on 16 vCPUs (AMD EPYC)."]}